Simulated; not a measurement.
{"material": "amorphous Fe₆₂B₂₆Si₁₂", "nominal_atomic_percent": {"B": 26.0, "Fe": 62.0, "Si": 12.0}, "how_its_cells_were_made": "The learned potential PET-OMat-S 1.0 cooled 4 melts of about 100 atoms (starting temperature 2300 to 2600 K) at 63 to 72 K/ps, with its pressure corrected to DFT's, to 45% of their starting temperature, and then to 300 K in a few ps. VASP, in r²SCAN at one k-point, with collinear spin from a ferromagnetic start, then relaxed each glass's atoms and volume at 0 K. So fast a quench leaves more disorder than a real glass has, and the composition may really crystallise or unmix.", "cell": "Number 4 of 4. One cell's values scatter about the glass's.", "atoms_in_the_cell": {"B": 26, "Fe": 62, "Si": 12}, "structure": {"method": "A learned potential's quench, relaxed in r²SCAN by VASP.", "cubic_cell_side_angstrom": 10.035, "positions_angstrom": {"B": [[5.17, 0.72, 0.81], [3.43, 8.68, 3.86], [3.99, 4.7, 9.91], [4.35, 1.09, 9.32], [1.55, 9.9, 9.24], [8.57, 0.91, 2.2], [2.13, 9.88, 3.97], [0.07, 8.46, 1.59], [5.56, 5.29, 2.4], [7.89, 4.3, 4.63], [4.1, 4.75, 1.64], [9.01, 6.2, 7.67], [8.02, 5.84, 3.71], [1.08, 3.36, 4.33], [7.37, 4.05, 9.15], [5.42, 5.66, 6.37], [4.64, 8.96, 7.03], [1.15, 5.96, 9.67], [6.54, 6.92, 5.94], [6.31, 3.19, 7.73], [6.9, 8.0, 0.51], [3.93, 1.84, 5.97], [9.77, 6.89, 9.06], [8.17, 4.84, 0.82], [5.16, 9.11, 4.05], [6.45, 3.2, 4.4]], "Fe": [[4.09, 2.66, 0.85], [5.41, 1.35, 4.62], [0.79, 2.14, 7.01], [5.63, 8.92, 1.85], [7.22, 6.43, 1.91], [6.33, 9.29, 5.99], [5.64, 9.22, 9.27], [8.99, 6.14, 5.58], [2.38, 4.13, 2.92], [2.39, 1.6, 8.7], [7.25, 10.0, 3.81], [5.23, 6.52, 0.49], [9.38, 3.28, 5.43], [8.99, 0.53, 6.18], [6.81, 7.66, 4.01], [7.5, 4.78, 6.93], [8.48, 2.73, 0.87], [4.51, 7.41, 5.31], [7.45, 0.35, 0.52], [7.28, 4.09, 2.63], [1.11, 6.24, 7.62], [8.45, 2.61, 8.04], [9.45, 7.29, 3.36], [3.58, 9.87, 5.56], [7.51, 6.33, 9.33], [1.31, 7.94, 5.01], [9.7, 6.49, 1.1], [8.19, 8.77, 1.98], [0.16, 2.33, 2.69], [2.57, 6.01, 1.13], [6.31, 2.01, 9.42], [4.26, 3.1, 8.46], [1.31, 8.09, 9.94], [7.12, 2.02, 6.15], [4.05, 0.53, 2.81], [5.11, 3.58, 6.02], [4.75, 3.44, 3.2], [4.39, 6.98, 2.89], [6.16, 5.39, 4.46], [5.39, 7.27, 7.73], [7.76, 7.84, 7.36], [1.95, 8.42, 2.41], [0.31, 0.37, 0.94], [3.46, 5.45, 6.84], [1.39, 5.21, 5.23], [9.63, 4.62, 3.25], [2.1, 4.23, 8.94], [0.8, 4.27, 1.09], [5.53, 5.04, 8.43], [6.02, 4.19, 0.66], [9.98, 9.78, 3.36], [8.2, 2.12, 3.88], [3.35, 9.24, 8.49], [2.8, 2.04, 4.29], [8.68, 8.55, 9.57], [3.24, 6.54, 8.96], [3.04, 0.21, 0.64], [6.32, 1.82, 2.18], [5.11, 1.0, 7.34], [9.41, 4.77, 9.22], [9.78, 0.47, 8.54], [0.06, 8.29, 7.28]], "Si": [[0.37, 2.57, 9.45], [3.61, 8.1, 0.7], [1.61, 10.02, 6.97], [7.47, 0.27, 8.03], [2.18, 1.89, 1.89], [0.67, 1.31, 4.81], [1.44, 6.23, 3.11], [8.79, 8.56, 5.16], [3.76, 5.16, 4.6], [2.67, 3.35, 6.64], [0.09, 4.34, 7.15], [2.79, 7.73, 6.89]]}}, "density": {"method": "The volume that VASP's r²SCAN gave after the learned potential's quench.", "known_error": "Against 31 measured amorphous metals it was 3% high on average, and its root-mean-square error in a change was 9%.", "g_per_cm3": 6.7}}